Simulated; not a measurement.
{"formula": "TiFe", "space_group": "Pm-3m", "property": "relaxed structure and ground state", "method": {"name": "PBE", "program": "dft", "in_general": "The crystal is relaxed with density functional theory in a plane-wave PAW code, using PBE, a GGA functional, with spin. DFT starts from a learned potential's guess (PET-MAD or PET-OMat) where that lies near the starting structure, and from the starting structure too where the guess goes far. A few collinear magnetic orders are tried wherever a moment survives, and the relaxation keeps the starting symmetry unless such an order lowers it. All this is at 0 K, for perfectly ordered crystals, without zero-point energy, spin–orbit coupling, a Hubbard U or long-range dispersion forces."}, "values": {"volume_Å3_per_atom": 12.89, "density_g_per_cm3": 6.68, "formation_energy_eV_per_atom": -0.428, "band_gap_eV": 0.0, "magnetic_order": "none"}, "structure": {"cell": {"a": 2.954}, "sites": [["Ti", "1a", 0, 0, 0], ["Fe", "1b", 0.5, 0.5, 0.5]], "relaxed_in": "PBE", "starting_structure": "a measured one from the Crystallography Open Database", "before_relaxation": {"space_group": "Pm-3m", "cell": {"a": 2.976}, "sites": [["Ti", "1a", 0, 0, 0], ["Fe", "1b", 0.5, 0.5, 0.5]]}}, "measured": ["Measured at an unlisted temperature: a = 2.976 Å (Ray et al., Metallurgical Transactions 3, 627, 1972; COD 1522778). The relaxed volume is 2.2% smaller."], "notes_on_the_results": {"notes": ["Relaxed TiFe: space group Pm-3m, 2 atoms in the primitive cell, 12.89 Å³ per atom, 6.68 g/cm³", "Neighbours: Ti has 8 Fe at 2.56 Å and 6 Ti at 2.95 Å. Fe has 8 Ti at 2.56 Å and 6 Fe at 2.95 Å.", "Formation energy: −0.428 eV per atom, from hcp Ti (space group P6_3/mmc) and ferromagnetic bcc Fe (space group Im-3m).", "Magnetism: no moments. No lower state came from starting with parallel or opposed spins.", "Band gap (PBE): none, so it is a metal. Its electrons could fill whole bands, but these overlap the next by at least 1.01 eV. The density of states at the Fermi level, averaged over about 0.1 eV, is 0.23 per eV per atom."]}, "run_times": {"this_calculation": ["PBE single point, 13 runs: from 1 s (2 atoms, 500 k-points, spin-polarised) to 41 s (4 atoms, 1,024 k-points, spin-polarised, light settings) on 4 vCPUs (Intel Xeon), summing to 2.1 min.", "PBE relaxation, 2 runs (2 atoms): 6 s (3,456 k-points, 4 steps) and 19 s (8,788 k-points, 3 steps) on 4 vCPUs (Intel Xeon).", "PBE single point with band energies (2 atoms, 13×13×13 k-mesh, bands at 288 k-points): 2 s on 4 vCPUs (Intel Xeon).", "Together these used 10 vCPU-minutes."]}}